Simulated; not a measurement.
{"property": "capture of carriers at a defect's level", "host": "4H-SiC", "formula": "SiC", "space_group": "P6_3mc", "defect": "Cl on a site of C next to P on a site of C", "symbol": "Cl_C–P_C", "level": "(+2/+1)", "lies_on": "the hexagonal site of C and the quasi-cubic site of C", "series": ["Capture at the levels of Cl_C–P_C in 4H-SiC", "Capture at the (+2/+1) level of Cl_C in 4H-SiC, alone and with a neighbouring defect", "Capture at the (+2/+1) level of P_C in 4H-SiC, alone and with a neighbouring defect"], "method": "Every value is calculated by DFT, and not measured, in our plane-wave PAW DFT code. Each is under its method's name: the screened hybrid HSE06; DD-r²SCAN, which is r²SCAN with a share of 1/ε∞ = 0.151 of unscreened exact exchange; the middle-range hybrid HISS; or plain r²SCAN, whose gap is too narrow. The cell has 160 sites, on r²SCAN's lattice, with a shifted 2×2×2 k-mesh and smooth cutoffs centred on 390 eV (HSE06, DD-r²SCAN, HISS and r²SCAN). Each charge's start came from a search of many sites, shapes and spins in r²SCAN and HSE06, on an earlier build. HSE06 relaxed those starts. To find two states that a downhill path joins, one charge's structure is then given the other charge and relaxed. Each method relaxed both states at those spins, and followed each along the line through the minima, with closed shells kept unpolarised. Lower electronic states were searched for at both minima's structures, and not at the other points. The points take a looser SCF tolerance than the default, which moved a test's energy by under 0.2 meV. Where the carrier leaves its orbital on the defect, the difference of the two curves is extended as a straight line. Levels have Kumagai and Oba's correction (Phys. Rev. B 89, 195205), and count from that method's own band edges. The ions beyond the cell are added, as a second vibration that a point charge displaces, to the relaxation energies, Huang–Rhys factors, light, barriers and cross-sections. Cross-sections follow Alkauskas, Yan and Van de Walle (Phys. Rev. B 90, 075202), on each method's anharmonic curves. All take HSE06's electron–phonon coupling with the bands within 26 meV of the edge, uncorrected for the cell's charge, and a point charge's Sommerfeld factor at HSE06's harmonic mean mass. That analysis is by our own code. There is no spin–orbit coupling, dispersion term, vibrational entropy or narrowing of the gap by vibrations.", "lab_check": {"result": "This kind missed most of the marks that were set before it was compared with measurements. Only its levels passed. The figures are HSE06's, mostly for Si, Ge and GaN, and no gate oxide or silicon nitride was checked.", "levels": "Passed in HSE06 and DD-r²SCAN, and missed in the other two. 55 of 57 were found, and missed by 0.13 eV on average (10% of the gap), and by up to 0.67. DD-r²SCAN's missed by 0.13, HISS's by 0.18 and r²SCAN's by 0.28. Differences within a host missed by 0.14 eV, which is 90% of their mean size, though those over 0.2 eV had the right sign in 93% of pairs. The only three in oxides (Ga₂O₃ and ZnO) were all about 0.4 eV too shallow (34 to 71% of their depth). HSE06's gaps of GaN and AlN are 8% too narrow, and the other hybrids' 5 to 16% too wide. Oxides' gaps may be further off.", "relaxation_energies": "Missed. 20 were too large by 0.17 eV on average (53% of the measured mean), as an offset and not a factor, and the other hybrids' were larger still. In GaN about 0.07 eV of that comes from how the measured ones are defined. Changes within a host were good to 28%, and those over 0.1 eV had the right sign in 96% of pairs. Ten phonon energies were 37% too low, largely as they leave out the ions beyond the cell.", "light": "Missed. All 16 energies were too low, by 0.45 eV on average (17%; DD-r²SCAN's missed by 12% and HISS's by 11%) and by up to 1.3 in ZnO, though changes over 0.2 eV within a host all had the right sign. Ten widths in GaN were within 11% on average, but their order was unreliable.", "cross_sections": "Missed badly. 30 of 44 got a value. The 16 that release under three times their relaxation energy were off by a median factor of 10, and by up to 10⁵. The other 14 were off by a median factor of about 6,000, and by up to 10¹⁰ or more, nearly all too low, as were all 7 at attractive centres.", "barriers": "Missed. The cross-sections' own had a value for only 11, which missed by 0.02 eV on average, or as much as their size. Of the 16 classical barriers on the curves, 8 were under 0.1 eV, and the rest were 0.12 to 2.3 eV. So a high barrier or a small cross-section here doesn't show that the real capture is slow."}, "known_error": "A random sample, of 69 levels of 25 defects, was repeated in HSE06 in a cell about twice as large, at one k-point. In gaps over 2 eV the levels moved by 0.3% of the gap on average, the relaxation energies by 1.5% of their mean and the barriers by 5% of theirs. In narrower gaps those were 1.3%, 7% and 27%, the last mostly in a few cases. Cross-sections typically moved under twofold, but at worst by over 10⁵ (in Ge). By the later, fuller set of those repeats, about one in nine distances between the minima, and one in seven Huang–Rhys factors, moved by 10% or more. Searching 26 crossings in all coordinates changed their barriers by about 20% of their mean, and lowered 5 by over 0.1 eV. In a small cell, VASP's HSE06 repeated 172 sums of the two relaxation energies to 0.3% of their mean in the wider gaps, and to 0.5% in the narrower. In one more it ended in another electronic state, and was 55% higher. A barrier that rests on an extended curve is rough. Searching 61 defects again, with three times the random moves, found a lower state at 7 of their 183 stable charges (4%).", "definitions": "Q is the mass-weighted distance along the straight line from the higher charge's minimum (x = 0) to the lower's (x = 1). A charge's relaxation energy is its energy at the other's structure above its own minimum. Its phonon energy is from the cell's curvature along Q about that minimum, and its Huang–Rhys factor counts the phonons in its relaxation. A barrier on the curves is the least classical energy at which the two states meet, with the carrier at its band's edge. Tunnelling or a crossing off the line can make a real activation energy far lower, and a repulsive centre's field adds to it. Marcus's is (released − λ)²/4λ, for the mean relaxation energy λ, where the two are within twofold. A capture is inverted if it releases more than the final charge's relaxation energy. Light's energies are vertical ones, between the level and that band's edge. They're given where they lie in the gap and both charges keep the carrier on the defect, and don't show that it glows. A width is at half height, for a Gaussian. It takes one vibration along the line for all those in the cell, and so is narrower than they would give wherever soft and stiff ones both take part. A cross-section is for direct capture by many phonons alone, into one final structure, and is the coefficient over √(3kT/m), with the density-of-states mass. It leaves out capture through excited or hydrogen-like states, other vibrations, Auger capture and light, so a real one can be far larger. The carrier is taken to be in its band, though many oxides trap holes by themselves. A host's atom between the sites, with an empty site beside it, has sometimes just swung aside by about 1 Å, with its bonds whole. A small v is a vacancy.", "notes_with_values_in_HSE06_unless_they_name_another_method": ["Some of these results are doubtful; see the notes after them."], "band_gap_eV": {"HSE06": 3.14, "DD-r²SCAN": 3.5, "HISS": 3.68, "r²SCAN": 2.61}, "level_above_valence_band_eV": {"HSE06": 2.43, "DD-r²SCAN": 2.51, "HISS": 2.78, "r²SCAN": 1.97}, "distance_between_the_minima_u½Å": {"HSE06": 1.55, "DD-r²SCAN": 1.62, "HISS": 1.67, "r²SCAN": 1.52}, "longest_move_of_an_atom_Å": {"HSE06": 0.27, "DD-r²SCAN": 0.28, "HISS": 0.29, "r²SCAN": 0.26}, "part_of_each_relaxation_energy_from_ions_beyond_the_cell_eV": 0.09, "states": [{"charge": 2, "net_spin_μB": 0, "structure_in_HSE06": "One Cl lies on a 4-fold site of C, with 4 Si at 2.24 to 2.66 Å. One P lies on a 4-fold site of C, with 4 Si at 2.08 to 2.15 Å. Those two atoms are 3.12 Å apart. Of the host's other atoms, these have drawn together: Si–Si from 3.08 to 2.42 Å and Si–Si from 3.08 to 2.44 Å.", "relaxation_energy_eV": {"HSE06": 0.59, "DD-r²SCAN": 0.67, "HISS": 0.74, "r²SCAN": 0.54}, "phonon_energy_meV": {"HSE06": 46, "DD-r²SCAN": 48, "HISS": 49, "r²SCAN": 46}, "Huang_Rhys_factor": {"HSE06": 11.0, "DD-r²SCAN": 13.0, "HISS": 14.0, "r²SCAN": 11.0}}, {"charge": 1, "net_spin_μB": 1, "structure_in_HSE06": "One Cl lies on a 4-fold site of C, with 4 Si at 2.20 to 2.67 Å. One P lies on a 4-fold site of C, with 4 Si at 2.09 to 2.15 Å. Those two atoms are 3.12 Å apart. Of the host's other atoms, these have drawn together: Si–Si from 3.08 to 2.41 Å and Si–Si from 3.08 to 2.43 Å.", "relaxation_energy_eV": {"HSE06": 0.35, "DD-r²SCAN": 0.48, "HISS": 0.49, "r²SCAN": 0.35}, "phonon_energy_meV": {"HSE06": 40, "DD-r²SCAN": 43, "HISS": 44, "r²SCAN": 40}, "Huang_Rhys_factor": {"HSE06": 7.3, "DD-r²SCAN": 9.7, "HISS": 9.9, "r²SCAN": 7.2}}], "electron_capture": {"reaction": "Cl_C–P_C(+2) + e⁻ → Cl_C–P_C(+1)", "centre": "attractive", "energy_released_eV": {"HSE06": 0.71, "DD-r²SCAN": 0.99, "HISS": 0.9, "r²SCAN": 0.64}, "barrier_on_the_curves_eV": {"HSE06": "not found, as the level stops moving", "DD-r²SCAN": "not found, as the level stops moving", "HISS": "not found, as the level stops moving", "r²SCAN": "not found, as the level stops moving"}, "Marcus's_barrier_eV": {"HSE06": 0.03, "DD-r²SCAN": 0.08, "HISS": 0.03, "r²SCAN": 0.02}, "emitted_light_eV": {"HSE06": 0.36, "DD-r²SCAN": 0.51, "HISS": 0.41, "r²SCAN": 0.3}, "its_width_at_0_K_eV": {"HSE06": 0.26, "DD-r²SCAN": 0.27, "HISS": 0.27}, "absorbed_light_that_frees_the_carrier_eV": {"HSE06": 1.3, "DD-r²SCAN": 1.66, "HISS": 1.64, "r²SCAN": 1.18}, "no_cross_section": "The curves give none."}, "hole_capture": {"reaction": "Cl_C–P_C(+1) + h⁺ → Cl_C–P_C(+2)", "centre": "repulsive", "energy_released_eV": {"HSE06": 2.43, "DD-r²SCAN": 2.51, "HISS": 2.78, "r²SCAN": 1.97}, "barrier_rests_on_an_extended_curve_in": "HSE06 and HISS", "barrier_on_the_curves_eV": {"HSE06": "over 2.5", "DD-r²SCAN": "not found, as the level stops moving", "HISS": "over 2.5", "r²SCAN": "not found, as too few points count"}, "Marcus's_barrier_eV": {"HSE06": 2.05, "DD-r²SCAN": 1.64, "HISS": 1.91, "r²SCAN": 1.32}, "emitted_light_eV": {"HSE06": 1.84, "DD-r²SCAN": 1.84, "HISS": 2.04, "r²SCAN": 1.43}, "its_width_at_0_K_eV": {"HSE06": 0.39, "DD-r²SCAN": 0.41, "HISS": 0.43, "r²SCAN": 0.37}, "absorbed_light_that_frees_the_carrier_eV": {"HSE06": 2.78, "DD-r²SCAN": 2.99, "HISS": 3.27, "r²SCAN": 2.31}, "doubts_on_the_cross_section": "In HSE06 the capture releases over three times its relaxation energy, where one vibration gives far too little, and other routes usually take over.", "direct_multiphonon_cross_section_at_300_K_cm²": {"HSE06": "under 1e-24", "HISS": "under 1e-24"}, "in_HSE06": {"coupling_eV_per_u½Å": 0.0059, "coupling_taken_at": "Cl_C–P_C(+2)", "Sommerfeld_factor_at_300_K": 0.0028}}, "agreement_between_methods": {"the_level_lies": {"in the gap's upper half": "HSE06, DD-r²SCAN, HISS and r²SCAN"}, "the_electron's_capture_is": {"inverted": "HSE06, DD-r²SCAN, HISS and r²SCAN"}, "the_hole's_capture_is": {"inverted": "HSE06, DD-r²SCAN, HISS and r²SCAN"}, "range_of_λ_among_the_hybrids_as_percent_of_its_mean": 26}, "atoms_in_HSE06": {"orbital_that_takes_the_carrier": "By Löwdin's projections at x = 0.5 and one k-point, which can make like atoms differ, it has 31% on Si5 (mostly p), and 18% on the half of the atoms that is furthest from the defect.", "bonds_and_near_distances_that_change_most_Å_from_+2_to_+1": ["Si5–Cl1 2.244 → 2.516", "Si10–Si5 2.839 → 2.603", "Si5–Si9 2.847 → 2.615", "Si7–Cl1 2.277 → 2.210", "Si6–Cl1 2.251 → 2.197", "Si8–C1 1.905 → 1.876"], "columns": "atom | place at x = 0, in Å from the defect's middle | move to x = 1, in Å | moments at x = 0 and 1, in μB | Bader charges likewise", "nearest_atoms": ["Cl1 | 0.00 -0.88 -1.29 | 0.01 -0.01 -0.01 | 0.00 0.03 | -0.91 -0.89", "P1 | 0.00 0.88 1.29 | 0.00 -0.01 0.00 | 0.00 0.00 | -2.17 -2.18", "Si1 | 0.00 1.70 -0.63 | 0.00 0.00 0.00 | 0.00 0.01 | 2.00 1.96", "Si2 | 0.00 -1.14 2.00 | 0.00 -0.01 0.00 | 0.00 0.02 | 2.79 2.79", "Si3 | -1.74 1.91 2.01 | 0.00 0.00 -0.01 | 0.00 0.00 | 2.81 2.80", "Si4 | 1.75 1.92 2.00 | 0.00 0.00 0.00 | 0.00 0.00 | 2.81 2.80", "Si5 | -1.82 -1.94 -0.51 | -0.22 -0.12 0.08 | 0.00 0.27 | 2.84 2.44", "Si6 | 1.82 -1.94 -0.50 | -0.03 0.02 -0.02 | 0.00 0.00 | 2.83 2.85", "Si7 | 0.00 -0.87 -3.56 | 0.01 0.00 0.06 | 0.00 0.00 | 2.85 2.87", "C1 | -3.10 -0.88 -1.24 | -0.02 0.03 -0.03 | 0.00 0.04 | -2.86 -2.92", "Si8 | -3.09 -0.88 -3.15 | 0.00 0.01 0.00 | 0.00 0.01 | 2.87 2.87", "Si9 | -4.66 -1.77 -0.61 | 0.03 -0.01 0.00 | 0.00 0.07 | 2.85 2.83", "Si10 | -3.10 -4.47 -0.61 | 0.01 0.03 0.00 | 0.00 0.08 | 2.86 2.83"]}, "curves_in_HSE06": {"columns": "x | Q in u½Å | the cell's energy in eV above its own minimum, of Cl_C–P_C(+2) | of Cl_C–P_C(+1). Brackets mark a point that the curve leaves out, as one charge's electrons are changing their state there or before it, and a dash one that wasn't obtained.", "points": ["-1.66 | -2.57 | 2.659 | –", "-1.30 | -2.01 | 1.448 | (1.696)", "-0.91 | -1.41 | 0.641 | (0.932)", "-0.50 | -0.77 | 0.170 | 0.484", "0.00 | 0.00 | 0.000 | 0.263", "0.25 | 0.39 | 0.036 | 0.182", "0.50 | 0.77 | 0.138 | 0.094", "0.75 | 1.16 | 0.295 | 0.026", "1.00 | 1.55 | 0.497 | 0.000", "1.59 | 2.47 | 1.128 | 0.188", "2.04 | 3.15 | 1.756 | 0.625", "2.51 | 3.89 | (2.656) | 1.326", "3.21 | 4.96 | (4.598) | 2.920"]}, "host_crystal": {"primitive_cell_Å": ["3.0779 0.0000 0.0000", "-1.5390 2.6655 0.0000", "0.0000 0.0000 10.0772"], "supercell_matrix": [[0, 4, 0], [2, -1, -1], [-5, -2, 0]], "nearest_image_Å": 12.3, "means_over_directions_in_r²SCAN": {"optical_permittivity": 6.64, "static_permittivity": 10.0, "mean_longitudinal_optical_phonon_meV": 121}, "masses_of_one_band_and_valley_in_HSE06": {"electron": {"density_of_states": 0.35, "harmonic_mean": 0.34}, "hole": {"density_of_states": 1.6, "harmonic_mean": 0.68}}}, "notes_on_the_results": {"notes_with_values_in_HSE06_unless_they_name_another_method": ["At the other charge's structure Cl_C–P_C(+2) has a lower electronic state than the one whose values are given: by 0.10 eV in DD-r²SCAN (net spin 0 μB), 0.07 eV in HISS (net spin 0 μB) and 0.05 eV in r²SCAN (net spin 0 μB).", "This Cl_C–P_C(+1) lies 0.06 eV above the lowest that was found at that charge. The level between the two charges' lowest states is at 2.37 eV from the valence band's edge.", "In the search for starts this pair at +2 and +1 lay above its separated parts at every Fermi level, so there it isn't bound, and would last only while they can't move.", "When the lowest Cl_C–P_C(+1) was given a hole, it relaxed to a state 0.15 eV above the lowest Cl_C–P_C(+2), which lies on the hexagonal site of C and the quasi-cubic site of C.", "In HSE06, DD-r²SCAN, HISS and r²SCAN the level stops moving along the line before it reaches the conduction band. An excited state, which an extended curve may follow, or other motions could still take it there, so this doesn't show that electrons are captured slowly.", "In HSE06, DD-r²SCAN, HISS and r²SCAN the carrier moves to other atoms on the way to the conduction band, and the curves follow it. Its first orbital might still reach the band.", "In DD-r²SCAN the level stops moving along the line before it reaches the valence band. An excited state, which an extended curve may follow, or other motions could still take it there, so this doesn't show that holes are captured slowly."]}, "run_times": ["HSE06 relaxation and search for lower electronic states in our DFT code, 4 runs (160 atoms): 23 to 35 s each on one H100.", "HSE06 in our DFT code: both charges' relaxations, the points of both curves, and the searches for lower electronic states (160 atoms): 213 s on one H100.", "HSE06 relaxation of the perfect supercell, and band edges in the primitive cell, in our DFT code (160 atoms): 12 s on one H200.", "HSE06 electron–phonon couplings with the band edges in our DFT code (160 atoms): 90 s on one H100.", "DD-r²SCAN in our DFT code: both charges' relaxations, the points of both curves, and the searches for lower electronic states (160 atoms): 231 s on one H100.", "DD-r²SCAN relaxation of the perfect supercell, and band edges in the primitive cell, in our DFT code (160 atoms): 15 s on one H100.", "HISS in our DFT code: both charges' relaxations, the points of both curves, and the searches for lower electronic states (160 atoms): 278 s on one H100.", "HISS relaxation of the perfect supercell, and band edges in the primitive cell, in our DFT code (160 atoms): 33 s on one H200.", "r²SCAN in our DFT code: both charges' relaxations, the points of both curves, and the searches for lower electronic states (160 atoms): 2,045 s on 32 vCPUs (Intel Xeon Platinum 8124M).", "r²SCAN relaxation of the perfect supercell, and band edges in the primitive cell, in our DFT code (160 atoms): 17 s on 32 vCPUs (AMD EPYC)."]}